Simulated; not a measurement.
{"formula": "Hf3GeO8", "space_group": "I-42m", "property": "lattice thermal conductivity", "of": {"temperature_K": 600}, "method": {"name": "the phonons' Boltzmann equation by relaxation times, with three-phonon and isotope scattering, and wave-like tunnelling between branches, on forces from r²SCAN", "program": "The DFT code and phono3py 4.13, with our own scripts for the force constants", "known_error": "In our tests near 300 K, some in PBEsol, crystals that were too anharmonic for this method or had imaginary modes came out at 0.3 to 4 times the measured value."}, "notes": ["The crystal is taken as perfectly ordered, and any mixing of its elements on one kind of site, as in a solid solution, would usually lower the conductivity, and greatly if their masses differ widely.", "Wavevectors q are in the reciprocal axes of the conventional cell.", "The values leave out spin–orbit coupling.", "The remaining notes are on the crystal's structure and ground state.", "The gap in r²SCAN is typically 20 to 30% too narrow, by our tests."], "caution": "Some of these results are doubtful; see the notes after them.", "structure": {"cell": {"a": 4.984, "c": 10.442}, "sites": [["Hf", "2a", 0, 0, 0], ["Hf", "4d", 0, 0.5, 0.25], ["Ge", "2b", 0, 0, 0.5], ["O", "8i", 0.1966, 0.1966, 0.1599], ["O", "8i", 0.2148, 0.2148, 0.4113]], "relaxed_in": "r²SCAN", "starting_structure": "a calculated one from the Materials Project"}, "values": {"conductivity_W_per_m_K": null}, "ground_state": {"method": "r²SCAN", "program": "dft", "energy_above_hull_meV_per_atom": 12, "magnetic_order": "none"}, "notes_on_the_results": {"notes": ["The conductivity isn't settled, since the fitted force constants give imaginary phonons, among them one of 5i cm⁻¹ at q = (0, 0, 1/3) (in the Brillouin zone of I-42m), with 73% of its kinetic energy on Hf and 18% on O, which may be the fit's error or a real instability.", "With the imaginary modes simply left out, phono3py gives 2.4 W/(m K) at 600 K, as a mean over directions, with principal values from 2.2 to 2.5. That is by relaxation times and tunnelling, and without four-phonon scattering. It may be far off, and counts as no value. In our test in DFT, five real crystals with modes of up to 110i cm⁻¹ came out at 0.3 to 1.9 times their measured conductivities.", "A separate calculation of its harmonic spectrum, by frozen waves, found no imaginary mode at its own wavevectors."]}, "run_times": {"this_property": ["Drawing of randomly displaced supercells: 2 s on 4 vCPUs (AMD EPYC).", "r²SCAN single point, 38 runs: from 10 s (60 atoms, 2×2×2 k-mesh) to 18 s (60 atoms, 12 k-points) on 16 vCPUs, summing to 7.8 min.", "r²SCAN single point, 84 runs: from 11 s (48 atoms, 4 k-points) to 48 s (36 atoms, 18 k-points) on 4 vCPUs, summing to 32 min.", "r²SCAN DFPT permittivity and Born charges with their ground state (12 atoms, 75 k-points, 75-point k-mesh for the density and further k-points of its own for the field's response): 17 s on 4 vCPUs (Intel Xeon 6975P-C).", "phono3py, harmonic phonons, after a fit of force constants to given forces (12 atoms, 810 q-points): 49 s on 16 vCPUs (Intel Xeon).", "phono3py, phonon Boltzmann transport by relaxation times with three-phonon scattering, after a fit of force constants to given forces (12 atoms, 810 q-points): 97 s on 16 vCPUs (Intel Xeon).", "Together these used 4.9 vCPU-hours."]}}